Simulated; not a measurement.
{"formula": "TiNbZn", "space_group": "C2/m", "property": "magnetic ground state among collinear orders", "method": {"name": "r²SCAN", "program": "dft", "known_error": "On metals with no moment on V to Ni or in an f shell in our tests, it told rightly whether a magnet has a net moment or is an antiferromagnet in 4 of 7, gave moments to 7 of 18 that have no magnetic order, and made weak magnets' moments several times too large. Its competing phases and elements may have used any of our builds. Put on one zero, their energies agreed within 0.13 meV per atom in nine of ten, but about one magnetic run in fifty ended in another state."}, "notes": ["The moments are spins alone, and a site's is that within a sphere whose radius is about 0.4 of its atom's shortest bond.", "r²SCAN can give a metal moments that are too large, or that the real one lacks, and can choose the wrong order."], "caution": "Some of these results are doubtful; see the notes after them.", "values": {"magnetic_order": "antiferromagnetic", "kind_of_order_is_decided_in_this_method": true, "net_moment_μB_per_formula_unit": 0.0, "site_moments_μB": {"Ti": [0.66, -0.66], "Nb": [0.09, -0.09]}, "list_of_orders": [{"order": "the ground state's order (spins opposed in none of the Ti–Ti pairs at 2.74 Å, all at 2.99 Å, all at 4.19 Å, none at 4.97 Å and all at 5.00 Å)", "energy_meV_per_magnetic_atom": -33}, {"order": "spins opposed in none of the Ti–Ti pairs at 2.74 Å, none at 2.99 Å, none at 4.19 Å, all at 4.97 Å and none at 5.00 Å (0.5 μB on Ti)", "energy_meV_per_magnetic_atom": -13.0}, {"order": "spins opposed in none of the Ti–Ti pairs at 2.74 Å, all at 2.99 Å, all at 4.19 Å, all at 4.97 Å and all at 5.00 Å", "energy_meV_per_magnetic_atom": -11.4}, {"order": "spins opposed in none of the Ti–Ti pairs at 2.74 Å, none at 2.99 Å, all at 4.19 Å, none at 4.97 Å and all at 5.00 Å (0.5 μB on Ti)", "energy_meV_per_magnetic_atom": -2.4}, {"order": "parallel spins (0.5 μB on Ti)", "energy_meV_per_magnetic_atom": 0}, {"order": "spins opposed in all of the Ti–Ti pairs at 2.74 Å, half at 2.99 Å, none at 4.19 Å, half at 4.97 Å and all at 5.00 Å (0.3 μB on Ti)", "energy_meV_per_magnetic_atom": 12.9}]}, "structure": {"cell": {"a": 13.229, "b": 2.737, "c": 5.557, "beta": 102.02}, "sites": [["Ti", "4i", 0.1618, 0, 0.0784], ["Nb", "4i", 0.1613, 0, 0.5812], ["Zn", "4i", 0.5, 0, 0.2457]], "relaxed_in": "r²SCAN", "starting_structure": "a calculated one from the Alexandria database"}, "ground_state": {"method": "r²SCAN", "program": "dft", "energy_above_hull_meV_per_atom": 74}, "notes_on_the_results": {"notes": ["By their coarse meshes of k-points, the list's energies can be several meV off.", "The crystal's relaxation began in space group P-1 with 6 atoms in the primitive cell, and ended within 0.03 Å of the higher symmetry of space group C2/m.", "Spins are parallel out to 2.74 Å, and opposed in all of the Ti–Ti pairs at 2.99 Å and in all at 4.19 Å.", "This is the lowest state found from 29 collinear starts. The list's distances and energies, per Ti, are from rougher runs with fewer k-points, on one structure close to the final one. With the two compared states relaxed and with the full k-points, this state lies 32 meV per Ti below parallel spins."]}}